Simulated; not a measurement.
{"formula": "CsFeO2", "space_group": "Fd-3m", "property": "surface energy and band edges", "of": {"face": "(1 1 0)", "termination": "half a plane of O, with CsFeO at 1.51 Å beneath it as cut"}, "method": {"name": "r²SCAN+U (U = 2.5 eV on Fe) on a slab", "program": "dft"}, "notes": ["The cut leaves half of one plane on each side, and a face that ends in a whole plane can have very different values.", "The cut breaks 27.2 Cs–O (3.54 Å) and 3.9 Fe–O (1.85 Å) bonds per nm², for the two new faces together.", "With a U, the d or f electrons at a face may have several states, and no other was sought.", "The slab is bare and stoichiometric. A learned potential (PET-OMat) chose its cut and starting positions, from which r²SCAN+U relaxed it, with its middle held.", "The remaining notes are on the crystal's structure and ground state.", "A real form can lie above another if it is made at high pressure or temperature. DFT can also misrank two forms, as r²SCAN puts rutile above anatase, and hcp Co above bcc.", "In our tests on oxides, the gap in r²SCAN with a U missed measured ones by 0.5 eV on average, and was about as often too wide as too narrow.", "r²SCAN+U can choose the wrong magnetic order, or give one to a crystal that really has none."], "caution": "Some of these results are doubtful; see the notes after them.", "values": {"surface_energy_J_per_m2": null, "ionisation_energy_eV": null, "electron_affinity_eV": null}, "structure": {"origin_choice": 2, "cell": {"a": 8.538}, "sites": [["Cs", "8a", 0.125, 0.125, 0.125], ["Fe", "8b", 0.375, 0.375, 0.375], ["O", "16d", 0.5, 0.5, 0.5]], "relaxed_in": "r²SCAN+U (U = 2.5 eV on Fe)", "starting_structure": "a calculated one from the Materials Project", "slab": {"atoms": 48, "thickness_A": 18.1, "surface_cell": {"a": 6.04, "b": 8.54, "gamma": 90.0}}}, "ground_state": {"method": "r²SCAN+U", "program": "dft", "energy_above_hull_meV_per_atom": 23, "magnetic_order": "antiferromagnetic"}, "notes_on_the_results": {"notes": ["More than 3.5 Å below the face, neighbouring atoms move 0.8 Å against each other as the slab relaxes, so it may no longer be a piece of this crystal. So its figures are unreliable, and none is given as a value.", "The remaining notes are on the crystal's structure and ground state.", "The crystal lies 23 meV per atom above another structure of this formula, one from the Materials Project in space group Pbca."], "on_the_method": {"known_error": "None applies, since it gives no value."}}, "run_times": {"this_property": ["The learned potential PET-OMat, first guess at the structure, which DFT may not use (8 atoms): 9 s on 4 vCPUs (Intel Xeon).", "The learned potential PET-OMat, screening and relaxations of candidate slabs, 4 runs (at most 96 atoms): from 3.3 min (1 face) to 7.5 min (8 faces) on 16 vCPUs (Intel Xeon), summing to 20 min.", "r²SCAN+U single point, 10 runs (spin-polarised): from 41 s (24 atoms, 16 k-points, cell with vacuum) to 33 min (72 atoms, 45 k-points, cell with vacuum) on 16 vCPUs (Intel Xeon), summing to 88 min.", "r²SCAN+U single point, 3 runs (8 atoms, spin-polarised): from 29 s (96 k-points) to 44 s (104 k-points) on 4 vCPUs (Intel Xeon), summing to 1.8 min.", "r²SCAN+U single point, 2 runs (25 k-points, spin-polarised, cell with vacuum): 14 min (96 atoms) and 34 min (144 atoms) on 32 vCPUs (Intel Xeon).", "r²SCAN+U relaxation in a fixed cell, 9 runs (spin-polarised, cell with vacuum): from 57 s (24 atoms, 9 k-points, 5 steps) to 29 min (96 atoms, 9 k-points, 8 steps) on 16 vCPUs (Intel Xeon), summing to 95 min.", "r²SCAN+U relaxation in a fixed cell (144 atoms, 9 k-points, spin-polarised, cell with vacuum, 9 steps): 23 min on 32 vCPUs (Intel Xeon).", "r²SCAN+U single point with band energies, 3 runs (spin-polarised, cell with vacuum): from 3.5 min (48 atoms, 12 k-points, bands at 16 k-points) to 18 min (72 atoms, 45 k-points, bands at 15 k-points) on 16 vCPUs (Intel Xeon), summing to 25 min.", "r²SCAN+U single point with band energies (144 atoms, 25 k-points, bands at 14 k-points, spin-polarised, cell with vacuum): 30 min on 32 vCPUs (Intel Xeon).", "r²SCAN+U single point with band energies, 2 runs (8 atoms, bands at 1 k-point, spin-polarised): 11 s (3×3×3 k-mesh) and 13 s (4×4×4 k-mesh) on 4 vCPUs (Intel Xeon).", "HSE06 single point with band energies (8 atoms, 3×3×3 k-mesh, bands at 3 k-points, spin-polarised): 51 s on 16 vCPUs (Intel Xeon).", "Together these used 115 vCPU-hours.", "These runs were for 4 cuts of its faces together."]}}